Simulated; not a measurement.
{"formula": "Sr6Cu3P5", "space_group": "P4_2mc", "property": "orbital make-up of the electronic states", "method": {"name": "r²SCAN+rVV10, with Löwdin's projections of the states", "program": "our DFT code", "known_error": "In our tests on 61 crystals, our DFT code and VASP agreed within 0.05 eV on a centre and 1 point on a share nine times in ten, but another choice of orbitals often changes a share by 10 to 60% of itself, and typically moves a centre by 0.1 eV, or by 0.3 for an early metal's d and 0.7 for a metal's p."}, "notes": ["Our DFT code projects the states on free atoms' orbitals, made orthogonal by Löwdin's method, and our own script averages over energy, so counts and shares are approximate.", "A shell's centre is the mean energy of the middle 80% of its filled states, over all its element's atoms, and its marks are the means around their 10% and 90% points. Its count includes its share of the bonds, so a formally empty shell has one too.", "Energies are from the valence-band top, and states are counted down to −12 eV, or −17 for P 3p. A shell may have gaps between its marks, so its centre is a mean and needn't be a level. Weight in a distant band can pull a mark far out, and the centre too.", "The shares of the highest filled and the lowest empty state are means over any states that are degenerate with them. Those within 0.3 eV can differ, since a flatter band nearby can outweigh that state.", "The rest of the states lies in shells that aren't named, such as most elements' outer s, or in no orbital, as between the atoms. At the lowest empty state it is so large that the named shells are a poor description. Most metals' empty p shells aren't projected on, so their neighbours' counts and shares take in part of that weight.", "The empty d shell of Sr is projected on for the shares, and not for the counts.", "The d shell of Sr is wide enough to take in part of the neighbours' states, so its weight in the filled states can be too high.", "The remaining notes are on the crystal's structure and ground state.", "The gap in r²SCAN+rVV10 is typically 20 to 30% too narrow, by our tests."], "structure": {"cell": {"a": 9.901, "c": 8.265}, "sites": [["Sr", "2a", 0, 0, 0], ["Sr", "2c", 0, 0.5, 0.0589], ["Sr", "8f", 0.258, 0.3073, 0.7145], ["Cu", "2b", 0.5, 0.5, 0.4821], ["Cu", "4d", 0.3687, 0, 0.9416], ["P", "2c", 0, 0.5, 0.6563], ["P", "4d", 0.2212, 0, 0.746], ["P", "4e", 0.2852, 0.5, 0.9964]], "relaxed_in": "r²SCAN+rVV10", "starting_structure": "a calculated one from the Alexandria database"}, "values": {"filled_shells": {"Cu 3d": {"electrons_per_atom": 9.8, "centre_eV": -2.21, "lower_mark_eV": -3.2, "upper_mark_eV": -1.1}, "P 3p": {"electrons_per_atom": 4.8, "centre_eV": -1.55, "lower_mark_eV": -3.3, "upper_mark_eV": -0.3}}, "shares_within_0.3_eV_of_the_valence_band_top_percent": {"P 3p": 56, "Cu 3d": 23, "Sr 4d": 17, "the rest": 4}, "shares_within_0.3_eV_of_the_conduction_band_bottom_percent": {"Sr 4d": 68, "P 3p": 4, "Cu 3d": 1, "the rest": 28}, "shares_of_the_highest_filled_state_percent": {"P 3p": 60, "Cu 3d": 24, "Sr 4d": 13, "the rest": 3}, "shares_of_the_lowest_empty_state_percent": {"Sr 4d": 47, "Cu 3d": 3, "P 3p": 2, "the rest": 48}}, "ground_state": {"method": "r²SCAN+rVV10", "program": "our DFT code", "energy_above_hull_meV_per_atom": 123, "magnetic_order": "none"}, "run_times": {"this_property": ["Our DFT code, r²SCAN+rVV10 single point with density of states, 2 runs (28 atoms, 3×3×3 k-mesh, 252-point k-mesh for the density of states): 2.4 to 2.7 min each on 16 vCPUs (Intel Xeon).", "Of these, the runs added for the analysis of the shells (methods run: r²SCAN+rVV10) used 43 vCPU-minutes.", "Of these, the runs added for the analysis of the band edges (methods run: r²SCAN+rVV10) used 38 vCPU-minutes.", "A calculation may also rest on runs that weren't added for it."]}}